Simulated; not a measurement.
{"formula": "Ba2YGaTe5", "space_group": "Cmc2_1", "property": "relaxed structure and ground state", "method": {"name": "rev-vdW-DF2", "program": "VASP 6.6.1", "in_general": "The crystal is relaxed with density functional theory in VASP, a plane-wave PAW code, using rev-vdW-DF2, a nonlocal van der Waals functional, with spin. DFT starts from a learned potential's guess (PET-MAD or PET-OMat) where that lies near the starting structure, and from the starting structure too where the guess goes far. A few collinear magnetic orders are tried wherever a moment survives, and the relaxation keeps the starting symmetry unless such an order lowers it. All this is at 0 K, for perfectly ordered crystals, without zero-point energy, spin–orbit coupling or a Hubbard U. VASP gives the energies, forces and stresses, and our own optimiser moves the atoms and the cell, with the stress corrected for the finite cutoff.", "caveats": ["Spin–orbit coupling, which is left out, may narrow or close this gap. In our tests on 257 tellurides, pooled over methods from PBE and r²SCAN to hybrids and G₀W₀, it took 0.2 eV off the gap in the median, and up to 0.6."]}, "structure": {"cell": {"a": 4.481, "b": 20.131, "c": 14.024}, "sites": [["Ba", "4a", 0, 0.1207, 0], ["Ba", "4a", 0, 0.1276, 0.3637], ["Y", "4a", 0, 0.2055, 0.6649], ["Ga", "4a", 0, 0.4412, 0.257], ["Te", "4a", 0, 0.0453, 0.6455], ["Te", "4a", 0, 0.2956, 0.0188], ["Te", "4a", 0, 0.312, 0.3196], ["Te", "4a", 0, 0.3536, 0.6805], ["Te", "4a", 0, 0.4976, 0.9212]], "relaxed_in": "rev-vdW-DF2", "starting_structure": "a measured one from the Crystallography Open Database", "before_relaxation": {"space_group": "Cmc2_1", "cell": {"a": 4.441, "b": 20.035, "c": 14.053}, "sites": [["Ba", "4a", 0, 0.1209, 0], ["Ba", "4a", 0, 0.1275, 0.3618], ["Y", "4a", 0, 0.2049, 0.6622], ["Ga", "4a", 0, 0.4413, 0.2583], ["Te", "4a", 0, 0.0449, 0.6501], ["Te", "4a", 0, 0.296, 0.0171], ["Te", "4a", 0, 0.3128, 0.3164], ["Te", "4a", 0, 0.3527, 0.6797], ["Te", "4a", 0, 0.4982, 0.919]]}}, "values": {"volume_Å3_per_atom": 35.14, "density_g_per_cm3": 5.62, "formation_energy_eV_per_atom": -1.341, "band_gap_eV": 0.28, "least_direct_gap_eV": 0.28, "magnetic_order": "none"}, "measured": ["Measured at 153 K: a = 4.441 Å, b = 20.035 Å and c = 14.053 Å (Yin et al., Inorganic Chemistry, 2012; COD 4330899). The relaxed volume is 1.2% larger. In the measured cell, the relaxed fractional coordinates put every atom within 0.08 Å of its measured place."], "notes_on_the_results": {"notes": ["Relaxed Ba₂YGaTe₅: space group Cmc2_1, 18 atoms in the primitive cell, 35.14 Å³ per atom, 5.62 g/cm³", "Neighbours: Ba1 has 8 Te at 3.42 to 3.92 Å. Ba2 has 8 Te (7 at 3.43 to 3.76 and 1 at 4.29 Å) [1 more Te at 4.64 Å]. Y has 6 Te at 2.99 to 3.23 Å [YTe₆ octahedron, angles 86 to 95°]. Ga has 4 Te (1 at 2.61 and 3 at 2.75 Å) [GaTe₄ tetrahedron, angles 100 to 117°]. Te1 has 2 Ga at 2.75 Å (109° apart), 1 Y at 3.23 Å and 2 Ba at 3.92 and 4.29 Å. Te2 has 2 Y at 3.04 Å (95° apart) and 3 Ba (2 at 3.48 and 1 at 3.53 Å). Te3 has 1 Ga at 2.75 Å, 2 Y at 3.14 Å and 3 Ba (2 at 3.64 and 1 at 3.76 Å). Te4 has 1 Y at 2.99 Å and 4 Ba (2 at 3.42 and 2 at 3.43 Å). Te5 has 1 Ga at 2.61 Å and 4 Ba (2 at 3.47 and 2 at 3.52 Å). The shortest Y–Ga distance is 3.93 Å.", "Formation energy: −1.341 eV per atom, from bcc Ba (space group Im-3m), hcp Y (space group P6_3/mmc), α-Ga (space group Cmce) and trigonal Te (space group P3_121).", "Magnetism: no moments survive from a start with parallel spins.", "Band gap (rev-vdW-DF2): 0.28 eV, direct, at Γ. Spin–orbit coupling, which is left out, may narrow or close this gap. In our tests on 257 tellurides, pooled over methods from PBE and r²SCAN to hybrids and G₀W₀, it took 0.2 eV off the gap in the median, and up to 0.6."]}, "run_times": {"this_calculation": ["VASP, rev-vdW-DF2 single point, 2 runs (18 atoms): 2.0 min (10 k-points, spin-polarised, light settings) and 6.9 min (80 k-points) on 32 vCPUs (Intel Xeon).", "The learned potential PET-OMat, finite-difference Hessian to precondition DFT's relaxation, 2 runs (18 atoms): 8 to 9 s each on 4 vCPUs (Intel Xeon).", "VASP, rev-vdW-DF2 relaxation, 2 runs (18 atoms): 19 min (40 k-points, 6 steps) and 25 min (20 k-points, 14 steps) on 32 vCPUs.", "VASP, rev-vdW-DF2 single point with band energies (18 atoms, 40 k-points, bands at 82 k-points): 6.5 min on 32 vCPUs (Intel Xeon).", "Together these used 32 vCPU-hours."]}}